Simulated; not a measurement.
{"formula": "CdGa2Po4", "space_group": "I-4", "property": "band gap", "method": {"name": "HSE06, without phonons or spin–orbit coupling, but for the values that name the coupling", "program": "dft", "known_error": "We have no test against measurement on compounds of Po or At, and in our tests on 56 of Tl, Pb or Bi, HSE06 without spin–orbit coupling missed the measured gap by 0.5 eV on average, and was usually too wide."}, "notes": ["The change that spin–orbit coupling makes to the gap is from HSE06 made self-consistent with it.", "In our tests on 16 gaps under 4 eV, HSE06 with the coupling was 0.2 eV narrower than measured on average, and it can be 1 eV narrower in an ionic crystal.", "The remaining notes are on the crystal's structure and ground state.", "Nearly all the compounds of Po from which the hull is built are copies of like elements' compounds, so a missing competing phase is likelier than usual."], "caution": "Some of these results are doubtful; see the notes after them.", "structure": {"cell": {"a": 6.312, "c": 12.169}, "sites": [["Cd", "2a", 0, 0, 0], ["Ga", "2b", 0, 0, 0.5], ["Ga", "2c", 0, 0.5, 0.25], ["Po", "8g", 0.2187, 0.2555, 0.6406]], "relaxed_in": "r²SCAN+rVV10", "starting_structure": "a guess, made by putting other elements into another crystal's structure, with its cell estimated from like compounds, by learned potentials and a fit to DFT's volumes"}, "values": {"band_gap_eV": 0.73, "gap_type": "direct", "valence_top_at": "Γ", "conduction_bottom_at": "Γ", "least_direct_gap_eV": 0.73, "band_gap_with_spin_orbit_eV": 0.0}, "ground_state": {"method": "r²SCAN+rVV10", "program": "dft", "energy_above_hull_meV_per_atom": 0, "band_gap_eV": 0.5, "band_gap_with_spin_orbit_eV": 0.0, "magnetic_order": "none"}, "notes_on_the_results": {"notes": ["With the coupling, any gap is under 0.05 eV."]}, "run_times": {"this_property": ["HSE06 single point with band energies (7 atoms, 75 k-points, bands at 1 k-point): 65 s on 16 vCPUs (Intel Xeon).", "HSE06 single point, 2 runs (7 atoms): 28 s (32 k-points) and 30 s (4×4×4 k-mesh) on 16 vCPUs (Intel Xeon).", "HSE06+SOC single point with band energies, 2 runs (7 atoms, 4×4×4 k-mesh): 7.0 min (bands at 1 k-point) and 23 min (bands at 14 k-points) on 32 vCPUs (Intel Xeon).", "Together these used 16 vCPU-hours."]}}